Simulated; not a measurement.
{"series": "dissociative adsorption, as the site's atoms change (reaction: Ge₂H₆(g) → Ge₂H₅* + H*; crystal: Ge; face: (001)-2×1; cover of the other sites: none; site: neighbouring atoms of two dimers in one row)", "what_changes": "the site's atoms", "about": "These values are gathered from the members' own records, and the series may have further members that aren't given here. A pair of members is compared in the methods that have both. The methods disagree on it if two put it in opposite orders, each by more than any stated margin, and it's otherwise too close to tell if one is within that margin. Signs are counted likewise. A percentage is null where the mean size is within the margin. Agreement between methods doesn't show that they're right.", "quantities": [{"quantity": "the barrier from the lowest earlier minimum on the surface to the saddle, in eV", "methods_and_checks": ["Plane-wave PAW DFT on slabs in the DFT code, with no zero-point terms. A learned potential proposed the structures, r²SCAN+rVV10 converged them, and any other method is a single point on those. This sort of step missed our check against measurements. Against 3 measured activation energies of hydrides' and HCl's sticking on Si(001) and Ge(001), with zero-point terms added and the lowest of our mechanisms for each, r²SCAN+rVV10 was off by 0.33 eV on average (98% of their mean size), and too low in each. On the same structures the error was 0.26 eV (77%) in HSE06-D3(BJ), 0.21 eV (62%) in rev-vdW-DF2, 0.19 eV (57%) in RPBE. An apparent activation energy of sticking is only a rough measure of the saddle's energy from the gas. RPBE has no dispersion term, so can put a state that dispersion binds, as it does a large adsorbed molecule, far too high. The methods' agreement is therefore also counted without it."], "members": [{"member": "at neighbouring atoms of two dimers in one row (bare Ge and bare Ge)", "r²SCAN+rVV10": 0.46, "HSE06-D3(BJ)": 0.63, "rev-vdW-DF2": 0.5, "RPBE": 0.47}, {"member": "at neighbouring atoms of two dimers in one row (bare Ge and bare Sn)", "note": "Its own record lists a doubt.", "r²SCAN+rVV10": 0.63, "HSE06-D3(BJ)": 0.75, "rev-vdW-DF2": 0.58, "RPBE": 0.58}], "agreement": {"margin": 0.03, "all methods but RPBE": {"on_each_member's_sign": {"agree": 2, "disagree": 0}, "on_each_pair's_order": {"agree": 1, "disagree": 0}}, "all methods": {"on_each_member's_sign": {"agree": 2, "disagree": 0}, "on_each_pair's_order": {"agree": 1, "disagree": 0}}, "HSE06-D3(BJ) against r²SCAN+rVV10": {"on_each_member's_sign": {"agree": 2, "disagree": 0}, "on_each_pair's_order": {"agree": 1, "disagree": 0}, "mean_difference": 0.145, "mean_absolute_difference_as_percent_of_the_mean_size": 26.6, "mean_absolute_difference_in_changes_between_members_as_percent_of_their_mean_size": 29.4}, "rev-vdW-DF2 against r²SCAN+rVV10": {"on_each_member's_sign": {"agree": 2, "disagree": 0}, "on_each_pair's_order": {"agree": 1, "disagree": 0}, "mean_difference": -0.005, "mean_absolute_difference_as_percent_of_the_mean_size": 8.3, "mean_absolute_difference_in_changes_between_members_as_percent_of_their_mean_size": 52.9}, "RPBE against r²SCAN+rVV10": {"on_each_member's_sign": {"agree": 2, "disagree": 0}, "on_each_pair's_order": {"agree": 1, "disagree": 0}, "mean_difference": -0.02, "mean_absolute_difference_as_percent_of_the_mean_size": 5.5, "mean_absolute_difference_in_changes_between_members_as_percent_of_their_mean_size": 35.3}}}, {"quantity": "the largest rise on the whole way from the reactants to the products, any desorption included, in eV", "methods_and_checks": ["Plane-wave PAW DFT on slabs in the DFT code, with no zero-point terms. A learned potential proposed the structures, r²SCAN+rVV10 converged them, and any other method is a single point on those. This sort of step missed our check against measurements. Against 3 measured activation energies of hydrides' and HCl's sticking on Si(001) and Ge(001), with zero-point terms added and the lowest of our mechanisms for each, r²SCAN+rVV10 was off by 0.33 eV on average (98% of their mean size), and too low in each. On the same structures the error was 0.26 eV (77%) in HSE06-D3(BJ), 0.21 eV (62%) in rev-vdW-DF2, 0.19 eV (57%) in RPBE. An apparent activation energy of sticking is only a rough measure of the saddle's energy from the gas. RPBE has no dispersion term, so can put a state that dispersion binds, as it does a large adsorbed molecule, far too high. The methods' agreement is therefore also counted without it."], "members": [{"member": "at neighbouring atoms of two dimers in one row (bare Ge and bare Ge)", "r²SCAN+rVV10": 0.46, "HSE06-D3(BJ)": 0.63, "rev-vdW-DF2": 0.5, "RPBE": 0.67}, {"member": "at neighbouring atoms of two dimers in one row (bare Ge and bare Sn)", "note": "Its own record lists a doubt.", "r²SCAN+rVV10": 0.63, "HSE06-D3(BJ)": 0.75, "rev-vdW-DF2": 0.58, "RPBE": 0.79}], "agreement": {"margin": 0.03, "all methods but RPBE": {"on_each_member's_sign": {"agree": 2, "disagree": 0}, "on_each_pair's_order": {"agree": 1, "disagree": 0}}, "all methods": {"on_each_member's_sign": {"agree": 2, "disagree": 0}, "on_each_pair's_order": {"agree": 1, "disagree": 0}}, "HSE06-D3(BJ) against r²SCAN+rVV10": {"on_each_member's_sign": {"agree": 2, "disagree": 0}, "on_each_pair's_order": {"agree": 1, "disagree": 0}, "mean_difference": 0.145, "mean_absolute_difference_as_percent_of_the_mean_size": 26.6, "mean_absolute_difference_in_changes_between_members_as_percent_of_their_mean_size": 29.4}, "rev-vdW-DF2 against r²SCAN+rVV10": {"on_each_member's_sign": {"agree": 2, "disagree": 0}, "on_each_pair's_order": {"agree": 1, "disagree": 0}, "mean_difference": -0.005, "mean_absolute_difference_as_percent_of_the_mean_size": 8.3, "mean_absolute_difference_in_changes_between_members_as_percent_of_their_mean_size": 52.9}, "RPBE against r²SCAN+rVV10": {"on_each_member's_sign": {"agree": 2, "disagree": 0}, "on_each_pair's_order": {"agree": 1, "disagree": 0}, "mean_difference": 0.185, "mean_absolute_difference_as_percent_of_the_mean_size": 33.9, "mean_absolute_difference_in_changes_between_members_as_percent_of_their_mean_size": 29.4}}}, {"quantity": "the saddle's energy from the gas, in eV", "methods_and_checks": ["Plane-wave PAW DFT on slabs in the DFT code, with no zero-point terms. A learned potential proposed the structures, r²SCAN+rVV10 converged them, and any other method is a single point on those. This sort of step missed our check against measurements. Against 3 measured activation energies of hydrides' and HCl's sticking on Si(001) and Ge(001), with zero-point terms added and the lowest of our mechanisms for each, r²SCAN+rVV10 was off by 0.33 eV on average (98% of their mean size), and too low in each. On the same structures the error was 0.26 eV (77%) in HSE06-D3(BJ), 0.21 eV (62%) in rev-vdW-DF2, 0.19 eV (57%) in RPBE. An apparent activation energy of sticking is only a rough measure of the saddle's energy from the gas. RPBE has no dispersion term, so can put a state that dispersion binds, as it does a large adsorbed molecule, far too high. The methods' agreement is therefore also counted without it."], "members": [{"member": "at neighbouring atoms of two dimers in one row (bare Ge and bare Ge)", "r²SCAN+rVV10": -0.16, "HSE06-D3(BJ)": -0.16, "rev-vdW-DF2": 0.0, "RPBE": 0.67}, {"member": "at neighbouring atoms of two dimers in one row (bare Ge and bare Sn)", "note": "Its own record lists a doubt.", "r²SCAN+rVV10": 0.04, "HSE06-D3(BJ)": -0.02, "rev-vdW-DF2": 0.09, "RPBE": 0.79}], "agreement": {"margin": 0.03, "all methods but RPBE": {"on_each_member's_sign": {"agree": 0, "disagree": 0, "too_close_to_tell": 2}, "on_each_pair's_order": {"agree": 1, "disagree": 0}}, "all methods": {"on_each_member's_sign": {"agree": 0, "disagree": 1, "too_close_to_tell": 1}, "on_each_pair's_order": {"agree": 1, "disagree": 0}}, "HSE06-D3(BJ) against r²SCAN+rVV10": {"on_each_member's_sign": {"agree": 1, "disagree": 0, "too_close_to_tell": 1}, "on_each_pair's_order": {"agree": 1, "disagree": 0}, "mean_difference": -0.03, "mean_absolute_difference_as_percent_of_the_mean_size": 30.0, "mean_absolute_difference_in_changes_between_members_as_percent_of_their_mean_size": 30.0}, "rev-vdW-DF2 against r²SCAN+rVV10": {"on_each_member's_sign": {"agree": 1, "disagree": 0, "too_close_to_tell": 1}, "on_each_pair's_order": {"agree": 1, "disagree": 0}, "mean_difference": 0.105, "mean_absolute_difference_as_percent_of_the_mean_size": 105.0, "mean_absolute_difference_in_changes_between_members_as_percent_of_their_mean_size": 55.0}, "RPBE against r²SCAN+rVV10": {"on_each_member's_sign": {"agree": 1, "disagree": 1}, "on_each_pair's_order": {"agree": 1, "disagree": 0}, "mean_difference": 0.79, "mean_absolute_difference_as_percent_of_the_mean_size": 790.0, "mean_absolute_difference_in_changes_between_members_as_percent_of_their_mean_size": 40.0}}}, {"quantity": "the adsorption energy, in eV", "methods_and_checks": ["Plane-wave PAW DFT on slabs in the DFT code, with no zero-point terms. A learned potential proposed the structures, r²SCAN+rVV10 converged them, and any other method is a single point on those. This sort of step missed our check against measurements. Against 3 measured activation energies of hydrides' and HCl's sticking on Si(001) and Ge(001), with zero-point terms added and the lowest of our mechanisms for each, r²SCAN+rVV10 was off by 0.33 eV on average (98% of their mean size), and too low in each. On the same structures the error was 0.26 eV (77%) in HSE06-D3(BJ), 0.21 eV (62%) in rev-vdW-DF2, 0.19 eV (57%) in RPBE. An apparent activation energy of sticking is only a rough measure of the saddle's energy from the gas. RPBE has no dispersion term, so can put a state that dispersion binds, as it does a large adsorbed molecule, far too high. The methods' agreement is therefore also counted without it."], "members": [{"member": "at neighbouring atoms of two dimers in one row (bare Ge and bare Ge)", "r²SCAN+rVV10": -0.61, "HSE06-D3(BJ)": -0.79, "rev-vdW-DF2": -0.51, "RPBE": 0.2}, {"member": "at neighbouring atoms of two dimers in one row (bare Ge and bare Sn)", "note": "Its own record lists a doubt.", "r²SCAN+rVV10": -0.59, "HSE06-D3(BJ)": -0.78, "rev-vdW-DF2": -0.49, "RPBE": 0.21}], "agreement": {"margin": 0.03, "all methods but RPBE": {"on_each_member's_sign": {"agree": 2, "disagree": 0}, "on_each_pair's_order": {"agree": 0, "disagree": 0, "too_close_to_tell": 1}}, "all methods": {"on_each_member's_sign": {"agree": 0, "disagree": 2}, "on_each_pair's_order": {"agree": 0, "disagree": 0, "too_close_to_tell": 1}}, "HSE06-D3(BJ) against r²SCAN+rVV10": {"on_each_member's_sign": {"agree": 2, "disagree": 0}, "on_each_pair's_order": {"agree": 0, "disagree": 0, "too_close_to_tell": 1}, "mean_difference": -0.185, "mean_absolute_difference_as_percent_of_the_mean_size": 30.8, "mean_absolute_difference_in_changes_between_members_as_percent_of_their_mean_size": null}, "rev-vdW-DF2 against r²SCAN+rVV10": {"on_each_member's_sign": {"agree": 2, "disagree": 0}, "on_each_pair's_order": {"agree": 0, "disagree": 0, "too_close_to_tell": 1}, "mean_difference": 0.1, "mean_absolute_difference_as_percent_of_the_mean_size": 16.7, "mean_absolute_difference_in_changes_between_members_as_percent_of_their_mean_size": null}, "RPBE against r²SCAN+rVV10": {"on_each_member's_sign": {"agree": 0, "disagree": 2}, "on_each_pair's_order": {"agree": 0, "disagree": 0, "too_close_to_tell": 1}, "mean_difference": 0.805, "mean_absolute_difference_as_percent_of_the_mean_size": 134.2, "mean_absolute_difference_in_changes_between_members_as_percent_of_their_mean_size": null}}}, {"quantity": "the reaction energy, in eV", "methods_and_checks": ["Plane-wave PAW DFT on slabs in the DFT code, with no zero-point terms. A learned potential proposed the structures, r²SCAN+rVV10 converged them, and any other method is a single point on those. This sort of step missed our check against measurements. Against 3 measured activation energies of hydrides' and HCl's sticking on Si(001) and Ge(001), with zero-point terms added and the lowest of our mechanisms for each, r²SCAN+rVV10 was off by 0.33 eV on average (98% of their mean size), and too low in each. On the same structures the error was 0.26 eV (77%) in HSE06-D3(BJ), 0.21 eV (62%) in rev-vdW-DF2, 0.19 eV (57%) in RPBE. An apparent activation energy of sticking is only a rough measure of the saddle's energy from the gas. RPBE has no dispersion term, so can put a state that dispersion binds, as it does a large adsorbed molecule, far too high. The methods' agreement is therefore also counted without it."], "members": [{"member": "at neighbouring atoms of two dimers in one row (bare Ge and bare Ge)", "r²SCAN+rVV10": -1.8, "HSE06-D3(BJ)": -1.9, "rev-vdW-DF2": -1.42, "RPBE": -0.73}, {"member": "at neighbouring atoms of two dimers in one row (bare Ge and bare Sn)", "note": "Its own record lists a doubt.", "r²SCAN+rVV10": -1.49, "HSE06-D3(BJ)": -1.6, "rev-vdW-DF2": -1.15, "RPBE": -0.47}], "agreement": {"margin": 0.03, "all methods but RPBE": {"on_each_member's_sign": {"agree": 2, "disagree": 0}, "on_each_pair's_order": {"agree": 1, "disagree": 0}}, "all methods": {"on_each_member's_sign": {"agree": 2, "disagree": 0}, "on_each_pair's_order": {"agree": 1, "disagree": 0}}, "HSE06-D3(BJ) against r²SCAN+rVV10": {"on_each_member's_sign": {"agree": 2, "disagree": 0}, "on_each_pair's_order": {"agree": 1, "disagree": 0}, "mean_difference": -0.105, "mean_absolute_difference_as_percent_of_the_mean_size": 6.4, "mean_absolute_difference_in_changes_between_members_as_percent_of_their_mean_size": 3.2}, "rev-vdW-DF2 against r²SCAN+rVV10": {"on_each_member's_sign": {"agree": 2, "disagree": 0}, "on_each_pair's_order": {"agree": 1, "disagree": 0}, "mean_difference": 0.36, "mean_absolute_difference_as_percent_of_the_mean_size": 21.9, "mean_absolute_difference_in_changes_between_members_as_percent_of_their_mean_size": 12.9}, "RPBE against r²SCAN+rVV10": {"on_each_member's_sign": {"agree": 2, "disagree": 0}, "on_each_pair's_order": {"agree": 1, "disagree": 0}, "mean_difference": 1.04, "mean_absolute_difference_as_percent_of_the_mean_size": 63.5, "mean_absolute_difference_in_changes_between_members_as_percent_of_their_mean_size": 16.1}}}]}